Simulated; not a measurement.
{"material": "amorphous SiO₂/largely crystalline HfO₂ with an oxide layer of 75% P and 25% Pa", "family": "dipole layers between amorphous silica and largely crystalline hafnia", "design": {"dopant": "P", "codopant": "Pa", "share": 25}, "added_cations_1e14_per_cm2": {"P": 5.44, "Pa": 1.81}, "method": "Learned potentials made this structure. NEP89 quenched the two films, and PET-MAD relaxed them, and then, with every mass set to 25 u, melted the middle of the stack at 5000 K, held it at 3200 K for 4.5 ps, cooled it to 1400 K in 9 ps and then to 100 K, and relaxed it. r²SCAN at 500 eV (PAW, Γ point, dipole correction) then relaxed it for up to 12 steps, towards 0.12 eV/Å. Atoms tagged 0 stayed where the potentials put them, and those tagged 2 moved as one body. The undoped stacks' and crystalline oxides' values were calculated beforehand in the DFT code, with the same PAW files. A threshold shift is the vacuum step of a blank, which is the same stack with a layer of HfO₂, less this stack's. In trials with P alone, no chain of bonds joined the silica to the hafnia in 3 of 16 cells. The shift of such a cell is that of two separate faces with the oxide between them, and not of a bonded gate stack.", "check_against_measurements": "This method missed its check: for six elements, differences between mean shifts were 0.32 V off, where 0.25 was allowed and predicting no change gives 0.44. That supports a large change's direction, and not its size. The other quantities are unchecked. No measured shift was compared for P. No measured shift was compared for Pa.", "limits": "There is no silicon channel, gate metal or fixed charge, and the layer was put at the interface by hand. The potentials have no explicit long-range electrostatics. PET-MAD's energies favour large dipoles more than r²SCAN's do, so it probably exaggerates differences between layers. The slab's free faces can set its gap. The melt's height is fixed by an assumed volume for each oxide, which the added thickness mostly repeats.", "note": "This is one small glass. Its step scatters from glass to glass by 0.6 to 1.2 V, depending on the layer, so only the mean of many is a prediction. A state's shares are as the DFT code divides it among the atoms, and another division would give other shares.", "zero_of_the_shifts": "The blank only adds HfO₂ to HfO₂, which should shift nothing, yet its vacuum step lies 0.26 ± 0.05 V from that of the stack with no layer, for an unknown cause. So the zero of these shifts is unsure by about that much, and those from the blank were mostly more negative than the measured ones.", "threshold_shift_of_all_cells_V": {"mean": -0.594, "standard_error": 0.094, "cells": 126, "mean_from_the_stack_with_no_layer": -0.326}, "r2SCAN": {"vacuum_step_hafnia_less_silica_eV": -2.165, "slab_gap_eV": 2.217, "highest_filled_state_shares": {"Si": 0.0, "O": 0.93, "Hf": 0.02, "P": 0.05, "Pa": 0.0}, "lowest_empty_state_shares": {"Si": 0.0, "O": 0.09, "Hf": 0.01, "P": 0.0, "Pa": 0.89}, "threshold_shift_V": 0.685, "largest_force_left_eV_per_angstrom": 0.112, "dopants": {"P": {"effective_coordination_number": 3.91, "oxygen_bond_angstrom": 1.535, "share_of_its_oxygens_on_Si": 0.12, "share_of_its_oxygens_on_Hf": 0.71}, "Pa": {"effective_coordination_number": 4.25, "oxygen_bond_angstrom": 2.136, "share_of_its_oxygens_on_Si": 0.0, "share_of_its_oxygens_on_Hf": 0.78}}, "Si_O_Si_bridges": 46, "oxygens_on_one_Si": 4, "O_O_bonds": 0}, "structure_from_the_learned_potentials": {"cell_angstrom": [10.5, 10.5, 30.0], "elements": "Si O Si O O O O O O Si O O Si O O O Si O O O Si O O O Si O O O O O Si O Si Si Si Si Si Si O O O O O Si Si O O O Si O O Si O Si Si O O Si O Si O O O O Si O O O O O Si O O Hf O O O O O O O O Hf Hf O Hf O O Hf O O O O O O O O O Hf Hf Hf Hf Hf Hf Hf O Hf O O O O O Hf Hf Hf Hf O O O Hf O O O Hf O O O Hf O O O O O Hf Hf O O O O Hf O Hf O O O O O O P O O O P O O P Pa P O O O O O O O P O O O Pa O P", "tags": "0010100110000100011111110000010100001110001101101101011001100100011011102112212211121121212121122212121112211112112122112222112222121221121212211111111111111111111111111111", "positions_angstrom": [[4.132, 8.754, 5.805], [2.688, 8.373, 5.104], [9.772, 9.668, 12.618], [7.721, 10.191, 6.166], [9.439, 8.25, 11.912], [3.812, 10.216, 6.413], [1.936, 1.716, 5.924], [3.946, 3.452, 9.84], [3.834, 9.419, 12.006], [5.612, 3.394, 6.517], [0.353, 2.418, 8.013], [10.269, 0.332, 6.52], [8.254, 7.881, 8.341], [9.287, 2.732, 10.21], [8.756, 3.938, 7.776], [3.432, 5.638, 8.224], [9.342, 2.672, 8.607], [1.759, 2.263, 10.301], [2.835, 6.886, 12.011], [6.27, 3.311, 13.831], [3.906, 7.935, 11.284], [6.059, 5.338, 9.902], [8.057, 2.082, 12.463], [1.57, 6.086, 9.889], [0.407, 1.832, 6.475], [3.043, 1.366, 8.193], [9.001, 9.326, 8.324], [4.945, 4.82, 6.094], [0.233, 7.231, 5.425], [6.969, 8.032, 13.593], [9.237, 6.753, 5.863], [3.401, 7.955, 9.719], [8.638, 3.799, 6.149], [2.546, 6.866, 8.848], [3.883, 5.871, 6.668], [1.753, 7.31, 5.951], [1.684, 5.793, 11.499], [6.464, 2.368, 12.45], [4.093, 0.88, 10.374], [9.83, 2.774, 5.648], [2.514, 5.866, 5.773], [5.71, 3.415, 8.121], [2.348, 1.222, 16.43], [1.756, 2.684, 11.876], [7.04, 8.724, 5.947], [7.137, 1.991, 15.844], [0.228, 2.521, 12.416], [8.46, 1.379, 8.129], [5.519, 3.824, 9.707], [9.695, 0.325, 11.476], [4.424, 7.41, 6.693], [9.256, 6.717, 12.382], [5.634, 8.903, 5.143], [6.739, 6.558, 10.746], [9.433, 1.923, 11.627], [9.16, 6.843, 7.486], [8.917, 5.226, 5.436], [3.209, 2.015, 9.633], [7.728, 7.404, 9.764], [3.354, 1.25, 6.625], [6.888, 8.104, 7.469], [0.138, 5.95, 11.992], [7.098, 3.296, 5.852], [4.581, 2.198, 6.113], [8.854, 0.055, 7.279], [2.797, 1.557, 12.49], [5.462, 1.088, 12.561], [1.863, 7.658, 7.57], [7.872, 6.054, 11.836], [5.453, 7.397, 11.298], [4.027, 0.567, 11.958], [8.114, 7.74, 5.201], [9.16, 1.563, 24.842], [4.309, 10.082, 20.876], [8.562, 3.505, 18.719], [6.351, 1.56, 24.893], [9.161, 5.065, 24.84], [7.76, 8.025, 20.987], [1.421, 3.311, 23.081], [3.917, 8.561, 24.843], [6.163, 1.203, 18.641], [6.112, 3.458, 19.67], [1.762, 9.011, 14.949], [10.456, 10.31, 24.469], [0.374, 4.211, 19.987], [9.183, 3.356, 20.63], [3.912, 1.568, 24.838], [8.392, 5.126, 21.2], [7.789, 1.562, 23.37], [2.491, 1.483, 21.271], [3.952, 6.81, 22.884], [4.648, 0.698, 16.628], [9.167, 8.563, 24.843], [7.651, 1.822, 20.786], [3.282, 10.346, 19.225], [3.908, 5.065, 24.844], [6.35, 5.061, 24.894], [3.946, 3.318, 22.884], [2.098, 3.323, 20.356], [5.206, 6.812, 24.469], [9.304, 8.77, 17.434], [2.54, 5.063, 23.368], [0.294, 1.024, 17.25], [9.343, 6.964, 20.781], [3.461, 1.467, 18.185], [6.672, 3.312, 23.08], [10.458, 6.812, 24.465], [1.495, 1.751, 18.796], [2.703, 5.118, 21.178], [9.989, 6.998, 16.415], [8.58, 9.999, 13.708], [9.198, 3.31, 22.886], [5.347, 4.731, 18.182], [3.68, 6.877, 20.704], [7.788, 5.062, 23.369], [6.89, 0.204, 16.831], [9.2, 10.31, 22.885], [1.102, 5.062, 24.891], [5.245, 8.428, 20.555], [6.668, 7.551, 19.17], [1.101, 1.561, 24.896], [6.358, 8.563, 24.895], [6.675, 10.311, 23.077], [5.201, 3.312, 24.467], [0.688, 9.615, 13.378], [7.829, 4.333, 15.493], [6.676, 6.813, 23.083], [5.208, 10.31, 24.468], [1.425, 10.312, 23.081], [3.951, 10.308, 22.886], [2.738, 8.733, 21.3], [9.201, 6.813, 22.883], [5.051, 8.098, 17.851], [2.544, 8.563, 23.369], [2.537, 1.562, 23.37], [5.193, 6.03, 19.789], [8.857, 0.456, 17.146], [1.427, 6.814, 23.075], [0.136, 8.483, 21.054], [10.452, 3.31, 24.469], [3.327, 10.28, 14.629], [7.793, 8.562, 23.37], [1.108, 8.56, 24.892], [6.998, 5.815, 17.978], [6.204, 3.073, 10.999], [0.438, 9.7, 16.198], [3.968, 5.929, 17.253], [10.254, 2.87, 16.781], [10.451, 6.416, 15.047], [10.335, 1.635, 20.914], [7.399, 9.167, 18.229], [9.064, 7.199, 18.811], [6.332, 1.992, 19.978], [9.288, 6.635, 14.038], [3.566, 3.346, 18.925], [3.696, 7.412, 17.592], [9.216, 4.575, 17.162], [6.653, 3.341, 15.355], [3.971, 2.282, 14.756], [6.37, 10.155, 14.922], [8.068, 8.806, 15.815], [1.216, 7.09, 14.547], [5.235, 1.396, 20.875], [2.916, 8.134, 16.503], [0.058, 9.928, 18.699], [3.639, 1.042, 15.436], [5.566, 3.831, 16.324], [2.859, 7.385, 18.916], [0.117, 4.944, 15.353], [0.835, 10.368, 20.634], [2.129, 4.284, 11.971], [7.431, 9.152, 14.412]]}, "structure_after_r2SCAN": {"cell_angstrom": [10.5, 10.5, 30.0], "elements": "Si O Si O O O O O O Si O O Si O O O Si O O O Si O O O Si O O O O O Si O Si Si Si Si Si Si O O O O O Si Si O O O Si O O Si O Si Si O O Si O Si O O O O Si O O O O O Si O O Hf O O O O O O O O Hf Hf O Hf O O Hf O O O O O O O O O Hf Hf Hf Hf Hf Hf Hf O Hf O O O O O Hf Hf Hf Hf O O O Hf O O O Hf O O O Hf O O O O O Hf Hf O O O O Hf O Hf O O O O O O P O O O P O O P Pa P O O O O O O O P O O O Pa O P", "tags": "0010100110000100011111110000010100001110001101101101011001100100011011102112212211121121212121122212121112211112112122112222112222121221121212211111111111111111111111111111", "positions_angstrom": [[4.132, 8.754, 5.805], [2.688, 8.373, 5.104], [9.553, 9.661, 12.611], [7.721, 10.191, 6.166], [9.338, 8.222, 11.912], [3.812, 10.216, 6.413], [1.936, 1.716, 5.924], [3.905, 3.467, 9.82], [3.808, 9.418, 12.006], [5.612, 3.394, 6.517], [0.353, 2.418, 8.013], [10.269, 0.332, 6.52], [8.254, 7.881, 8.341], [9.259, 2.739, 10.213], [8.756, 3.938, 7.776], [3.432, 5.638, 8.224], [9.342, 2.672, 8.607], [1.728, 2.244, 10.289], [2.821, 6.873, 12.004], [6.13, 3.425, 13.764], [3.89, 7.93, 11.278], [6.028, 5.333, 9.894], [7.997, 2.162, 12.494], [1.567, 6.072, 9.876], [0.407, 1.832, 6.475], [3.043, 1.366, 8.193], [9.001, 9.326, 8.324], [4.945, 4.82, 6.094], [0.233, 7.231, 5.425], [6.732, 7.915, 13.559], [9.237, 6.753, 5.863], [3.379, 7.962, 9.721], [8.638, 3.799, 6.149], [2.546, 6.866, 8.848], [3.883, 5.871, 6.668], [1.753, 7.31, 5.951], [1.675, 5.78, 11.479], [6.395, 2.408, 12.435], [4.091, 0.903, 10.376], [9.83, 2.774, 5.648], [2.514, 5.866, 5.773], [5.71, 3.415, 8.121], [2.073, 1.358, 16.329], [1.708, 2.664, 11.859], [7.04, 8.724, 5.947], [6.894, 2.018, 15.688], [0.184, 2.48, 12.412], [8.46, 1.379, 8.129], [5.48, 3.829, 9.686], [9.525, 0.328, 11.482], [4.424, 7.41, 6.693], [9.226, 6.672, 12.348], [5.634, 8.903, 5.143], [6.716, 6.551, 10.726], [9.357, 1.939, 11.633], [9.16, 6.843, 7.486], [8.917, 5.226, 5.436], [3.187, 2.021, 9.627], [7.718, 7.393, 9.759], [3.354, 1.25, 6.625], [6.888, 8.104, 7.469], [0.123, 5.953, 11.952], [7.098, 3.296, 5.852], [4.581, 2.198, 6.113], [8.854, 0.055, 7.279], [2.74, 1.523, 12.465], [5.413, 1.11, 12.608], [1.863, 7.658, 7.57], [7.843, 6.006, 11.809], [5.433, 7.402, 11.26], [3.998, 0.567, 11.948], [8.114, 7.74, 5.201], [8.995, 1.715, 24.731], [4.12, 10.2, 20.764], [8.312, 3.616, 18.654], [6.186, 1.712, 24.782], [8.996, 5.217, 24.729], [7.598, 8.159, 20.843], [1.256, 3.464, 22.97], [3.751, 8.713, 24.732], [6.159, 1.25, 18.669], [5.885, 3.519, 19.615], [1.63, 9.015, 14.886], [10.29, 10.462, 24.358], [0.123, 4.455, 19.767], [9.0, 3.537, 20.542], [3.746, 1.72, 24.727], [8.204, 5.292, 21.108], [7.624, 1.714, 23.259], [2.358, 1.576, 21.151], [3.787, 6.963, 22.773], [4.401, 0.887, 16.599], [9.002, 8.715, 24.732], [7.512, 1.986, 20.794], [3.069, 10.484, 19.127], [3.743, 5.217, 24.733], [6.185, 5.213, 24.783], [3.781, 3.47, 22.773], [1.777, 3.438, 20.306], [5.04, 6.964, 24.358], [9.146, 8.758, 17.253], [2.375, 5.215, 23.257], [0.044, 1.049, 17.121], [9.186, 7.109, 20.663], [3.133, 1.625, 18.11], [6.506, 3.464, 22.969], [10.293, 6.964, 24.354], [1.209, 1.832, 18.705], [2.457, 5.246, 21.08], [10.021, 6.933, 16.403], [8.287, 9.939, 13.628], [9.032, 3.463, 22.775], [5.167, 4.806, 18.116], [3.491, 6.99, 20.607], [7.623, 5.214, 23.258], [6.66, 0.35, 16.821], [9.035, 10.462, 22.774], [0.937, 5.214, 24.78], [5.058, 8.548, 20.429], [6.479, 7.632, 19.052], [0.936, 1.713, 24.786], [6.192, 8.715, 24.784], [6.51, 10.463, 22.966], [5.036, 3.464, 24.356], [0.442, 9.641, 13.431], [7.698, 4.369, 15.509], [6.511, 6.965, 22.972], [5.043, 10.462, 24.357], [1.259, 10.464, 22.97], [3.786, 10.461, 22.775], [2.552, 8.878, 21.19], [9.036, 6.965, 22.772], [4.866, 8.143, 17.766], [2.378, 8.715, 23.258], [2.372, 1.714, 23.259], [4.998, 6.122, 19.713], [8.657, 0.382, 16.79], [1.262, 6.966, 22.964], [-0.059, 8.679, 20.945], [10.286, 3.463, 24.358], [3.14, 10.368, 14.626], [7.628, 8.714, 23.26], [0.943, 8.712, 24.781], [6.797, 5.889, 17.9], [6.149, 3.051, 10.969], [0.367, 9.669, 16.222], [3.772, 5.966, 17.187], [9.952, 2.902, 16.774], [10.433, 6.357, 15.006], [10.335, 1.982, 20.868], [7.23, 9.178, 17.992], [8.894, 7.222, 18.692], [6.191, 2.084, 19.967], [9.262, 6.556, 14.005], [3.284, 3.455, 18.908], [3.518, 7.454, 17.507], [9.086, 4.688, 17.154], [6.493, 3.424, 15.288], [3.713, 2.41, 14.695], [6.27, 9.878, 15.126], [8.18, 8.423, 15.576], [1.169, 7.06, 14.482], [5.12, 1.465, 20.861], [2.767, 8.168, 16.408], [-0.312, 10.161, 18.676], [3.392, 1.172, 15.381], [5.408, 3.899, 16.266], [2.663, 7.456, 18.82], [0.062, 4.887, 15.34], [0.641, 10.542, 20.517], [2.086, 4.264, 11.959], [7.298, 8.957, 14.408]]}, "run_times": ["melt and quench of 2 cells with the learned potential PET-MAD, 64 runs (172 atoms): 2,131 to 17,304 s each on 4 vCPUs (AMD EPYC, Intel Xeon).", "r²SCAN relaxation, 128 runs (172 atoms): 285 to 2,963 s each on 16 vCPUs (AMD EPYC, Intel Xeon).", "HSE06 single point, 4 runs (172 atoms): 396 to 627 s each on 16 vCPUs (AMD EPYC)."]}